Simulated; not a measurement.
{"formula": "GdRh2", "space_group": "Fd-3m", "property": "relaxed structure and ground state", "method": {"name": "LDA", "program": "dft", "in_general": "The crystal is relaxed with density functional theory in a plane-wave PAW code, using LDA, the local density approximation, with spin. DFT starts from a learned potential's guess (PET-MAD or PET-OMat) where that lies near the starting structure, and from the starting structure too where the guess goes far. A few collinear magnetic orders are tried wherever a moment survives, and the relaxation keeps the starting symmetry unless such an order lowers it. All this is at 0 K, for perfectly ordered crystals, without zero-point energy, spin–orbit coupling, a Hubbard U or long-range dispersion forces.", "caveats": ["Its PAW files were made for PBE, and in tests two programs' LDA formation energies typically differed by 0.01 eV per atom, and by 0.02 in oxides."]}, "caution": "Some of these results are doubtful; see the notes after them.", "structure": {"origin_choice": 2, "cell": {"a": 7.394}, "sites": [["Gd", "8a", 0.125, 0.125, 0.125], ["Rh", "16d", 0.5, 0.5, 0.5]], "relaxed_in": "LDA", "starting_structure": "a calculated one from the Materials Project", "before_relaxation": {"space_group": "Fd-3m", "origin_choice": 2, "cell": {"a": 7.531}, "sites": [["Gd", "8a", 0.125, 0.125, 0.125], ["Rh", "16d", 0.5, 0.5, 0.5]]}}, "values": {"volume_Å3_per_atom": 16.84, "density_g_per_cm3": 11.93, "formation_energy_eV_per_atom": -0.729, "band_gap_eV": 0.0, "magnetic_order": "ferromagnetic", "net_spin_moment_μB_per_formula_unit": 7.01, "largest_atomic_spin_moment_μB": 6.95}, "notes_on_the_results": {"notes": ["Relaxed GdRh₂: space group Fd-3m, 6 atoms in the primitive cell, 16.84 Å³ per atom, 11.93 g/cm³", "Neighbours: Gd has 12 Rh at 3.07 Å and 4 Gd at 3.20 Å. Rh has 6 Rh at 2.61 Å and 6 Gd at 3.07 Å [icosahedron].", "Formation energy: −0.729 eV per atom, from hcp Gd (space group P6_3/mmc, antiferromagnetic in LDA, unlike the real metal) and fcc Rh (space group Fm-3m).", "Magnetism: undecided, since the lowest states are too close to rank with confidence. One has opposed spins and no net moment, and the results here are for another, which is ferromagnetic, with a net moment of 7.01 μB per formula unit (μ₀M = 1.616 T). The moments within atomic spheres, whose radii are about 0.4 of each atom's shortest bond and so grow with it, are Gd 6.95, Rh −0.03 μB.", "This is the lowest state found from five collinear starts. On the structure relaxed from parallel spins, rougher runs with fewer k-points give the states these energies in meV per Gd, by the share of Gd–Gd pairs that are opposed: parallel, 0; 3/4 at 3.20 Å, +3.0; 1/4 at 3.20 Å, +4.6; half at 3.20 Å, +6.1; all at 3.20 Å, +8.1. With the full k-points, and relaxed only where that promised a gain, the best other state lies 3.8 meV per Gd higher.", "Band gap (LDA): none, so it is a metal. The density of states at the Fermi level, averaged over about 0.1 eV, is 0.48 per eV per atom. Its spin polarisation is 0%."]}, "run_times": {"this_calculation": ["LDA single point, 9 runs (spin-polarised): from 4 s (6 atoms, 7×7×7 k-mesh, light settings) to 40 s (12 atoms, 256 k-points, light settings) on 4 vCPUs, summing to 2.1 min.", "LDA single point (12 atoms, 512 k-points, spin-polarised): 13 s on 16 vCPUs (Intel Xeon).", "LDA relaxation (6 atoms, 7×7×7 k-mesh, spin-polarised, 5 steps): 21 s on 4 vCPUs (Intel Xeon).", "LDA single point with band energies (6 atoms, 1,024 k-points, bands at 83 k-points, spin-polarised): 35 s on 4 vCPUs (Intel Xeon).", "Together these used 16 vCPU-minutes."]}}